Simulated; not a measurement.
{"formula": "SrMo4O12", "space_group": "Im-3m", "property": "orbital make-up of the electronic states", "method": {"name": "r²SCAN+U (U = 2.7 eV on Mo), with Löwdin's projections of the states", "program": "our DFT code", "known_error": "In our tests on eleven compounds of Cr to Ni, VASP's U, which acts on other orbitals than our DFT code's, gave the d states 1 to 9 points more of the valence edge, in one made the lowest empty state another band's, and moved the d states' centre up by up to 0.4 eV and the anion's p down by up to 0.6 in the five where those were compared, while another choice of orbitals often changes a share by 10 to 60% of itself."}, "notes": ["Our DFT code projects the states on free atoms' orbitals, made orthogonal by Löwdin's method, and our own script averages over energy, so counts and shares are approximate.", "A shell's centre is the mean energy of the middle 80% of its filled states, over all its element's atoms, and its marks are the means around their 10% and 90% points. Its count includes its share of the bonds, so a formally empty shell has one too.", "What a shell has below the lowest energy that is counted, as in the 2s bands of N, O and F, is left out, so its count can be short.", "Energies are from the Fermi level, and states are counted down to −12 eV. A shell may have gaps between its marks, so its centre is a mean and needn't be a level. Weight in a distant band can pull a mark far out, and the centre too.", "The U lowers the filled states of the shell that it acts on and raises the empty ones, so these figures depend on its size.", "Densities of states are of both spins, and are converged to about 5%, except beside narrow peaks and in dips. Those at the Fermi level are averaged over about 0.1 eV, so beside a steep edge they take in its tail.", "The rest of the states lies in shells that aren't named, such as most elements' outer s, or in no orbital, as between the atoms. Most metals' empty p shells aren't projected on, so their neighbours' counts and shares take in part of that weight.", "The empty d shell of Sr is projected on for the shares, and not for the counts.", "The d shell of Sr is wide enough to take in part of the neighbours' states, so its weight at the Fermi level can be too high.", "The remaining notes are on the crystal's structure and ground state.", "r²SCAN+U can choose the wrong magnetic order, or give one to a crystal that really has none."], "caution": "The crystal's structure or ground state is in some doubt; see the notes after the results.", "values": {"filled_shells": {"Mo 4d": {"electrons_per_atom": 3.4, "centre_eV": -5.52, "lower_mark_eV": -7.8, "upper_mark_eV": -1.5}, "O 2p": {"electrons_per_atom": 4.8, "centre_eV": -4.27, "lower_mark_eV": -7.0, "upper_mark_eV": -2.2}}, "states_at_the_fermi_level_per_eV_per_atom": 0.17, "mean_states_per_eV_per_atom_in_ranges_from_the_fermi_level": {"−1.5 to 0 eV": 0.079, "−0.3 to 0 eV": 0.16, "0 to 0.3 eV": 0.19, "0 to 1.5 eV": 0.28}, "shares_at_the_fermi_level_percent": {"Mo 4d": 76, "O 2p": 22, "the rest": 2}, "states_at_the_fermi_level_per_eV_per_atom_of_its_element": {"Sr 4d": 0.011, "Mo 4d": 0.55, "O 2p": 0.053}}, "structure": {"cell": {"a": 7.673}, "sites": [["Sr", "2a", 0, 0, 0], ["Mo", "8c", 0.25, 0.25, 0.25], ["O", "24h", 0, 0.2464, 0.2464]], "relaxed_in": "r²SCAN+U (U = 2.7 eV on Mo)", "starting_structure": "a calculated one from the Alexandria database"}, "ground_state": {"method": "r²SCAN+U", "program": "our DFT code", "energy_above_hull_meV_per_atom": 91, "magnetic_order": "ferromagnetic", "kind_of_order_is_decided_in_this_method": false}, "notes_on_the_results": {"notes": ["Within 1.5 eV of the Fermi level the density of states, per eV and atom and averaged over about 0.1 eV, is highest (0.44) at the upper end of that range. Unaveraged, it is under 0.002, as in a gap or a very light band, from about −1.46 to −1.21 eV.", "The remaining notes are on the crystal's structure and ground state.", "The crystal comes out as a metal with its U, which suits insulators: a U favours moments, and an order of charges or orbitals that would open a gap can be missed."]}, "run_times": {"this_property": ["Our DFT code, r²SCAN+U single point with density of states, 4 runs (17 atoms, 12×12×12 k-mesh for the density of states, spin-polarised): from 31 s (7×7×7 k-mesh) to 78 s (10×10×10 k-mesh) on 16 vCPUs (Intel Xeon), summing to 3.9 min.", "Of these, the runs added for the analysis of the shells (methods run: r²SCAN+U) used 29 vCPU-minutes.", "Of these, the runs added for the analysis of the Fermi level (methods run: r²SCAN+U) used 33 vCPU-minutes.", "A calculation may also rest on runs that weren't added for it."]}}